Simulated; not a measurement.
{"material": "amorphous Sb₃₆Ge₈Te₅₆", "family": "selector and phase-change alloys", "design": {"base": "Te", "second": "Ge", "second_percent": 8, "third": "Sb", "third_percent": 36, "fourth": null, "fourth_percent": 0}, "nominal_atomic_percent": {"Ge": 8.0, "Sb": 36.0, "Te": 56.0}, "method": "A learned potential (a NEP) cooled 6 melts of about 100 atoms (starting temperature 1200 K) at 0.7 to 6.3 K/ps, under 0.3 GPa, and another, PET-MAD, annealed them. r²SCAN+rVV10 then relaxed each glass's atoms and volume at 0 K. The melts were cooled under a load, which was chosen to bring six trial glasses near their measured densities. So fast a quench leaves more disorder than a real glass has, and the composition may really crystallise or unmix. The cells were relaxed in r²SCAN+rVV10 at one k-point, without spin, first by VASP and then more tightly by our DFT code, which moved a cell's atoms by up to 0.16 Å. The density, the neighbours, the spectrum and HSE06's levels are our DFT code's, of the cells as it left them. The moduli, the formation energy and any dielectric constant are VASP's, of the cells as VASP had left them. A cell counts as relaxed if no force is over 0.15 eV/Å. A learned potential proposes how the ions follow a strain or a field, and directions in which it slides are pinned. That can leave one cell's modulus a fifth too high. The moduli are Voigt's averages, an upper bound. Neighbours are counted within 0.4 Å of the sum of their covalent radii but not across four-membered rings, and their means are over the atoms. The mean bond length averages each kind of bond's median. The formation energy is from the elements' crystals and molecules, whose runs had their own cutoff and k-meshes, with no correction. The electrons' responses are plain r²SCAN's. The spectrum is our DFT code's, of independent electrons on a 2×2×2 mesh, with the empty bands raised by HSE06's shift. Tauc's line is fitted where α is 100,000 to 400,000 per cm. The index is at 1550 nm, from that spectrum alone. The index leaves out the defects' absorption, below the Tauc gap or under 0.25 eV in r²SCAN. A nearly gapless cell's index can be a fifth from the others'. The gap between a cell's HSE06 levels is left out where its gap at Γ in r²SCAN+rVV10 is under 0.25 eV, as such a cell may have a lower state with spin. In plain r²SCAN the mean gap of the cells whose HSE06 gaps are given is 0.47 eV at Γ, but 0.32 eV on the spectrum's mesh, so a gap at Γ can overstate a cell's band gap.", "check_against_measurements": {"summary": "Against measurements on chalcogenide films and glasses, this method's mean error, and its root-mean-square error in a change, were: density 3% low and 4% (32 cases, and 1 with no value); Young's modulus 14% low and 20% (32 cases); index 7% high and 11% (18 cases); dielectric constant κ 4% high and 24% (8 cases, and 2 with no value); Tauc gap 22% low and 29% (27 cases). Over amorphous materials of all sorts, they were 1% high and 2% for 50 bond lengths, and 1% high and 13% for 53 coordination numbers. Between like materials the Tauc gap did no better than predicting no change. There were too few cases to judge dielectric constant κ. No formation energy or thermal conductivity was compared. The check didn't have our DFT code's relaxation, spectra and levels, so the errors with those are untested.", "properties": {"density": {"bar": "met", "least_change_taken_as_resolved": "10%"}, "Young's modulus": {"bar": "missed, with an error in a change of 20%, against a bar of 13% and 44% for predicting no change", "least_change_taken_as_resolved": "22%"}, "refractive index": {"bar": "missed, with an error in a change of 11%, against a bar of 3.5% and 22% for predicting no change", "least_change_taken_as_resolved": "13%"}, "mean bond length": {"bar": "missed, with an error in a change of 2.7% among films, against a bar of 2% and 22% for predicting no change", "least_change_taken_as_resolved": "4%"}, "mean coordination number": {"bar": "missed, with an error in a change of 13% (15% among films), against a bar of 10% and 69% for predicting no change", "least_change_taken_as_resolved": "17%"}}, "failed": {"Tauc gap, between like materials": "an error in a change of 29%, against a bar of 9% and 24% for predicting no change"}}, "caution": "Some of these results are doubtful; see the notes after them.", "density_g_per_cm3": {"mean": 5.796, "standard_error": 0.023, "cells": 5}, "youngs_modulus_gpa": null, "refractive_index": {"mean": 4.883, "standard_error": 0.105, "cells": 5}, "tauc_gap_ev": {"mean": 0.65, "standard_error": 0.045, "cells": 5}, "mean_coordination": {"mean": 2.708, "standard_error": 0.045, "cells": 5}, "mean_bond_length_angstrom": {"mean": 2.842, "standard_error": 0.008, "cells": 5}, "formation_energy_ev_per_atom": {"mean": 0.018, "standard_error": 0.002, "cells": 5}, "reuss_lower_bound_on_youngs_modulus_gpa": null, "neighbours": {"Ge": {"Ge": {"number": 0.15, "median_distance_angstrom": 2.55}, "Sb": {"number": 0.45, "median_distance_angstrom": 2.748}, "Te": {"number": 3.0, "median_distance_angstrom": 2.665}}, "Sb": {"Ge": {"number": 0.1, "median_distance_angstrom": 2.748}, "Sb": {"number": 0.522, "median_distance_angstrom": 2.929}, "Te": {"number": 2.656, "median_distance_angstrom": 2.884}}, "Te": {"Ge": {"number": 0.429, "median_distance_angstrom": 2.665}, "Sb": {"number": 1.707, "median_distance_angstrom": 2.884}, "Te": {"number": 0.079, "median_distance_angstrom": 2.811}}}, "spectrum": {"note": "Near and below the gap it includes the defect states that so fast a quench leaves. There one cell's transition can dominate, and so coarse a mesh can exaggerate it.", "photon_energy_ev": [0.1, 0.6, 1.1, 1.6, 2.1, 2.6, 3.1, 3.6], "epsilon_2": [0.0, 4.074, 8.78, 16.8, 22.076, 22.071, 18.888, 15.259]}, "each_cells_hse06_gap_between_levels_at_gamma_ev": [0.686, null, null, 0.924, 0.41], "hse06_shift_of_the_spectrum_ev": 0.248, "each_cells_refractive_index": [5.135, 4.988, 5.014, 4.623, 4.643], "notes_on_the_results": {"why_null": "Values of youngs_modulus_gpa and reuss_lower_bound_on_youngs_modulus_gpa that aren't known to be sound are left out.", "remarks": ["4 of the 6 melts showed Bragg peaks at first, and ended amorphous only when cooled again, faster.", "1 of the 6 melts ended with crystallites or stacked layers, and is left out.", "Cell 2 gave no response to a field. As VASP had left it, its gap in r²SCAN is under 0.25 eV, which is too narrow for a finite field.", "Cell 3 gave no response to a field. As VASP had left it, its Born charges missed their sum rule by over 0.1 e an atom, as a stalled run's can, and it is left out.", "HSE06's highest filled and lowest empty levels at Γ may be a defect's.", "HSE06's shift is how much further apart it puts the six levels on each side of the gap, on average, than r²SCAN does.", "Tauc's line is fitted to the cells' mean r²SCAN spectrum of independent electrons, raised by HSE06's shift, where α is 100,000 to 400,000 cm⁻¹.", "The cells that have a spectrum have a mean density of 5.796 g/cm³.", "These cells' mean spectrum absorbs at the index's wavelength (α is about 40,000 cm⁻¹), so that figure is the real part."]}, "run_times": ["melt and quench on a learned NEP in LAMMPS, and an anneal on PET-MAD-S 1.6, 6 runs (100 atoms): 981 to 1,308 s each on 4 vCPUs (AMD EPYC).", "r²SCAN+rVV10 relaxation in our DFT code, 5 runs (100 atoms): 103 to 230 s each on 8 vCPUs (AMD EPYC).", "r²SCAN optical spectrum and HSE06 levels in our DFT code, 5 runs (100 atoms): 127 to 271 s each on 16 vCPUs (AMD EPYC, Intel Xeon)."]}